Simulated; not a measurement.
{"formula": "La2AgIn2", "space_group": "C2/m", "property": "electric field gradients and quadrupole couplings", "method": {"name": "r²SCAN", "program": "our DFT code", "known_error": "In our tests on 74 crystals, 83 quadrupole couplings of various elements lay typically 10% from the measured ones, and within 25% four times in five, though small ones can be far off."}, "notes": ["The gradients are for atoms at rest. Vzz is the tensor's principal value of largest size. A coupling is the size of eQVzz/h, for the isotope's tabulated quadrupole moment Q (Stone, IAEA, INDC(NDS)-0833, 2021). A site's number counts its element's sites in the structure's order.", "Spin–orbit coupling is left out, which can move the gradients at and beside In. In our tests it moved some heavy elements' by next to nothing, and Bi's in Bi₂Se₃ by over half."], "caution": "Some of these results are doubtful; see the notes after them.", "values": {"sites": {"La1": {"Vzz_1e21_V_per_m2": 7.09, "asymmetry": 0.35, "isotope": "139La", "quadrupole_coupling_size_MHz": 35.3, "highest_NQR_line_MHz": 7.47}, "La2": {"Vzz_1e21_V_per_m2": -5.05, "asymmetry": 0.63, "isotope": "139La", "quadrupole_coupling_size_MHz": 25.2, "highest_NQR_line_MHz": 5.17}, "Ag": {"Vzz_1e21_V_per_m2": 6.46, "asymmetry": 0.18}, "In1": {"Vzz_1e21_V_per_m2": 7.92, "asymmetry": 0.09, "Vzz_axis": "at 82° to its shortest bond (to Ag)", "isotope": "115In", "quadrupole_coupling_size_MHz": 148, "highest_NQR_line_MHz": 24.6}, "In2": {"Vzz_1e21_V_per_m2": -6.95, "asymmetry": 0.9, "Vzz_axis": "along b", "isotope": "115In", "quadrupole_coupling_size_MHz": 130, "highest_NQR_line_MHz": 20.2}}}, "structure": {"cell": {"a": 11.443, "b": 4.883, "c": 11.726, "beta": 117.27}, "sites": [["La", "4i", 0.0224, 0, 0.3346], ["La", "4i", 0.181, 0, 0.1077], ["Ag", "4i", 0.2743, 0, 0.6551], ["In", "4i", 0.3578, 0, 0.4351], ["In", "4i", 0.4757, 0, 0.1155]], "relaxed_in": "r²SCAN", "starting_structure": "a calculated one from the Alexandria database"}, "ground_state": {"method": "r²SCAN", "program": "our DFT code", "energy_above_hull_meV_per_atom": 35, "magnetic_order": "none"}, "repeats": [{"of": "a calculation of field gradients", "report": ["Electric field gradients at In, by VASP in r²SCAN, for the crystal at rest. Vzz is the tensor's principal value of largest size, in 10²¹ V/m², and η its asymmetry. C_Q is the size of eQVzz/h, for ¹¹⁵In, which has spin 9/2 and Q = +772 mb. Every atom is held where it was in our DFT code's calculation of the field gradients.", "In1: Vzz = +7.56 at 82° to its shortest bond (to Ag) and η = 0.05, so ¹¹⁵In has C_Q = 141 MHz and its highest NQR line at 23.5 MHz.", "In2: Vzz = −6.55 along b and η = 0.89, so ¹¹⁵In has C_Q = 122 MHz and its highest NQR line at 19.0 MHz.", "Of these sites In1 counts, since its gradient is the largest.", "Vzz at other sites: La1 +6.76, La2 −5.06, Ag +6.50.", "Spin–orbit coupling is left out, which can move the gradients at and beside In.", "In our tests in r²SCAN, gradients of over 10²¹ V/m² differed between the two codes by 2.5% in the median, and by 14% or more at one site in ten.", "The number of sites follows from the structure, which the repeat holds, so it isn't checked."]}], "notes_on_the_results": {"notes": ["By Löwdin's projections, In1's p orbital along the axis of Vzz holds 0.79 electrons, and the two across it 0.86 each on average; In2's p orbital along the axis of Vzz holds 0.91 electrons, and the two across it 0.82 each on average. These counts move charge from anions to cations, so they compare only between sites with like neighbours, and to about 0.03 electron. In our tests an imbalance of under 0.2 electron followed the gradient poorly.", "At La1, La2 and Ag, a coarser mesh of k-points may change the gradient by up to a quarter, or by 0.04 × 10²¹ V/m² where it is small.", "Where the asymmetry is near 1, Vzz's sign and axis say little."]}, "run_times": {"this_property": ["Our DFT code, r²SCAN single point with electric field gradients, 2 runs (10 atoms): 28 s (800 k-points) and 47 s (1,512 k-points) on 16 vCPUs (AMD EPYC).", "Our DFT code, r²SCAN single point (10 atoms, 300 k-points): 25 s on 16 vCPUs (AMD EPYC).", "Together these used 27 vCPU-minutes."]}}